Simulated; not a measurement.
{"formula": "La2Pd4Ga3Sn", "space_group": "P-4m2", "property": "orbital make-up of the electronic states", "method": {"name": "r²SCAN, with Löwdin's projections of the states", "program": "our DFT code", "known_error": "In our tests on 61 crystals, our DFT code and VASP agreed within 0.05 eV on a centre and 1 point on a share nine times in ten, but another choice of orbitals often changes a share by 10 to 60% of itself, and typically moves a centre by 0.1 eV, or by 0.3 for an early metal's d and 0.7 for a metal's p."}, "notes": ["Our DFT code projects the states on free atoms' orbitals, made orthogonal by Löwdin's method, and our own script averages over energy, so counts and shares are approximate.", "A shell's centre is the mean energy of the middle 80% of its filled states, over all its element's atoms, and its marks are the means around their 10% and 90% points. Its count includes its share of the bonds, so a formally empty shell has one too.", "Energies are from the Fermi level, and states are counted down to −12 eV, or −17 for La 5d, Ga 4s, Ga 4p, Sn 5s and Sn 5p. A shell may have gaps between its marks, so its centre is a mean and needn't be a level. Weight in a distant band can pull a mark far out, and the centre too.", "Densities of states are of both spins, and are converged to about 5%, except beside narrow peaks and in dips. Those at the Fermi level are averaged over about 0.1 eV, so beside a steep edge they take in its tail.", "The rest of the states lies in shells that aren't named, such as most elements' outer s, or in no orbital, as between the atoms. Most metals' empty p shells aren't projected on, so their neighbours' counts and shares take in part of that weight.", "The d shell of La is wide enough to take in part of the neighbours' states, so its weight in the filled states and at the Fermi level can be too high.", "The f shell of La is empty in the free atom, so its count is mixed in from other states, and its weight in the filled states and at the Fermi level depends much on the projection.", "These states are calculated without spin–orbit coupling, which would split Sn 5p."], "values": {"filled_shells": {"La 5d": {"electrons_per_atom": 2.0, "centre_eV": -2.46, "lower_mark_eV": -6.7, "upper_mark_eV": -0.3}, "La 4f": {"electrons_per_atom": 0.2, "centre_eV": -1.84, "lower_mark_eV": -4.7, "upper_mark_eV": -0.2}, "Pd 4d": {"electrons_per_atom": 9.3, "centre_eV": -3.45, "lower_mark_eV": -4.7, "upper_mark_eV": -2.2}, "Ga 4s": {"electrons_per_atom": 1.2, "centre_eV": -6.56, "lower_mark_eV": -8.1, "upper_mark_eV": -1.8}, "Ga 4p": {"electrons_per_atom": 2.1, "centre_eV": -2.68, "lower_mark_eV": -5.4, "upper_mark_eV": -0.4}, "Sn 5s": {"electrons_per_atom": 1.3, "centre_eV": -7.75, "lower_mark_eV": -9.4, "upper_mark_eV": -2.3}, "Sn 5p": {"electrons_per_atom": 2.6, "centre_eV": -3.0, "lower_mark_eV": -6.2, "upper_mark_eV": -0.5}}, "states_at_the_fermi_level_per_eV_per_atom": 0.57, "mean_states_per_eV_per_atom_in_ranges_from_the_fermi_level": {"−1.5 to 0 eV": 0.51, "−0.3 to 0 eV": 0.5, "0 to 0.3 eV": 0.57, "0 to 1.5 eV": 0.52}, "shares_at_the_fermi_level_percent": {"Ga 4p": 35, "La 5d": 29, "Pd 4d": 16, "Sn 5p": 6, "Ga 4s": 3, "La 4f": 3, "the rest": 7}, "states_at_the_fermi_level_per_eV_per_atom_of_its_element": {"La 5d": 0.84, "La 4f": 0.089, "Pd 4d": 0.23, "Ga 4s": 0.061, "Ga 4p": 0.67, "Sn 5s": 0.025, "Sn 5p": 0.35}}, "structure": {"cell": {"a": 4.482, "c": 10.142}, "sites": [["La", "2g", 0, 0.5, 0.2434], ["Pd", "1a", 0, 0, 0], ["Pd", "1b", 0.5, 0.5, 0], ["Pd", "2g", 0, 0.5, 0.6391], ["Ga", "1c", 0.5, 0.5, 0.5], ["Ga", "2g", 0, 0.5, 0.8837], ["Sn", "1d", 0, 0, 0.5]], "relaxed_in": "r²SCAN", "starting_structure": "a calculated one from the Alexandria database"}, "ground_state": {"method": "r²SCAN", "program": "our DFT code", "energy_above_hull_meV_per_atom": 9, "magnetic_order": "none"}, "notes_on_the_results": {"notes": ["Within 1.5 eV of the Fermi level the density of states, per eV and atom and averaged over about 0.1 eV, is highest (0.61) at −0.50 eV. Within 1.5 eV of the Fermi level it is lowest (0.35) at −1.35 eV."]}, "run_times": {"this_property": ["Our DFT code, r²SCAN single point with density of states (10 atoms, 256 k-points, 1,575-point k-mesh for the density of states): 40 s on 16 vCPUs (AMD EPYC)."]}}